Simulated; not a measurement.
{"formula": "AgBiP2Se6", "space_group": "R-3", "property": "point defect", "of": {"defect": "Cl on Se's site", "site": ["Se", "18f", 0.0009, 0.3746, 0.6274]}, "method": {"name": "r²SCAN+rVV10 supercell at one k-point, searched from several starting structures in PBEsol, corrected for its size, and set against HSE06's band edges", "program": "VASP 6.6.1, with our DFT code for the band edges and the permittivity, and pydefect 0.10.1 for the correction", "known_error": "Twenty donors' levels were 0.15 eV from measured ones on average, but the seven deeper than 0.1 eV were 0.4 off and the worst 1.4; formation energies were 0.5 eV off for Schottky and Frenkel pairs, nearly all in halides, and a like calculation of neutral oxygen vacancies was 0.8 eV off."}, "notes": ["Only the nearest neighbours are listed, so longer bonds may be left out.", "The remaining notes are on the crystal's structure and ground state.", "r²SCAN+rVV10 puts Cu's and Ag's filled d levels too high, so such a compound's gap is typically 0.6 to 1.1 eV too narrow, and can close.", "With spin–orbit coupling a gap in r²SCAN+rVV10 is usually too narrow, so it needn't be nearer the real one than the gap without."], "caution": "Some of these results are doubtful; see the notes after them.", "structure": {"cell": {"a": 6.665, "c": 40.044}, "sites": [["Ag", "6c", 0, 0, 0.0932], ["Bi", "6c", 0, 0, 0.4125], ["P", "6c", 0, 0, 0.2223], ["P", "6c", 0, 0, 0.2789], ["Se", "18f", 0.0009, 0.3746, 0.6274], ["Se", "18f", 0.0113, 0.6475, 0.8716]], "relaxed_in": "r²SCAN+rVV10", "starting_structure": "a measured one from the Crystallography Open Database"}, "values": {"host_band_gap_eV": 2.04, "stable_charges": [1, -1], "further_charges_may_be_stable": true, "transition_levels": [{"charges": "+1/-1", "above_valence_band_eV": 0.83, "below_conduction_band_eV": 1.22}], "formation_energy_with_fermi_level_at_valence_band_top_eV": {"+1": 0.09, "-1": 1.74}, "formation_energy_with_fermi_level_in_mid_gap_eV": 0.72, "growth_for_these_energies": {"favours_the_defect": "most", "chemical_potentials_from_elements_at_0_K_eV": {"Cl": -1.2, "Se": -0.11}, "in_equilibrium_with": ["solid Ag₂PSe₃ from the Materials Project", "solid BiCl₃ from our own calculations", "solid PSe from the Materials Project"]}}, "ground_state": {"method": "r²SCAN+rVV10", "program": "our DFT code", "energy_above_hull_meV_per_atom": 0, "magnetic_order": "none"}, "notes_on_the_results": {"notes": ["Charges from +3 to −1 were calculated, in a supercell of 60 atoms whose images lie 11.5 Å apart. There, at one mean-value k-point, away from Γ, VASP relaxed 16 defect structures with PBEsol, and then, with r²SCAN+rVV10, the best at each charge that the defect held. A relaxation stops, often at its first step in the second functional, once it is predicted to gain under 4 meV more in the first or 8 meV in the second, and that gain is counted. One that runs out of steps may have up to 50 meV left. The size correction (after Kumagai and Oba) uses a static permittivity taken as 8 to 25 by axis. In our DFT code's perturbation theory with r²SCAN a polar vibration is too near zero in frequency to fix the permittivity, and that vibration is taken as real and very soft. Of two sites it is on the one that is lowest at a charge of +1, by 0.10 eV in PBEsol. Its other charges were started only there, and on another site its levels may differ.", "Aligned by the mean electrostatic potential, HSE06's valence-band top lies 0.21 eV below r²SCAN+rVV10's, and its conduction-band bottom 0.20 eV above r²SCAN+rVV10's, whose gap is 1.62 eV with the supercell's settings. These values leave out spin–orbit coupling, which narrows the ground state's gap by 0.36 eV. Unless it is said below, a deep level stays put while those edges move, so its depth changes by that edge's shift.", "The level (+1/−1) is where those two charges cross, but the charge 0 may be stable between them, since the search for a trapped hole found only one that has at most a quarter of its orbital on any one atom, and whose depth this method can't give. Such a carrier can still be a small polaron that one atom shares with its neighbours. By r²SCAN or r²SCAN+rVV10, with the self-interaction taken out, most that we examined had over two thirds of their orbital on seven atoms. The charge of +1 may not be stable at all, since the state at a charge of 0 may lie lower.", "At a charge of +1, it has 1 P at 2.08 Å, where Se had 1 P at 2.19 Å, and lies 0.3 Å off the site. At a charge of −1, it has 1 Bi at 2.57 Å and 1 P at 3.06 Å, where Se had 1 P at 2.19 Å, and lies 0.9 Å off the site.", "These further numbers aren't settled. A state at a charge of 0 isn't counted, since a carrier might trap itself more deeply. If it is counted, then by r²SCAN+rVV10's own states, at +1, 0 and −1, the metastable (0/−1) lies 0.64 eV above the valence-band top. At a charge of 0 the search for a trapped hole found one that is bound by 0.70 eV, but only 25% of it lies on its leading atom. The distortion that traps the hole costs 0.48 eV, so that its light would peak at 0.87 eV.", "Cl₂ is taken as no richer than at 1000 K and 1 bar, and all else is at 0 K. With the Fermi level less than 0.30 eV below the conduction-band bottom its energy is below zero, so it would form until it had pushed the Fermi level back.", "The remaining notes are on the crystal's structure and ground state.", "The ground state's band edges weren't searched for again with spin–orbit coupling, so its gap with that may be too wide."]}, "run_times": {"this_property": ["Our DFT code, r²SCAN single point (20 atoms, 25 k-points): 11 s on 4 vCPUs (AMD EPYC).", "Our DFT code, r²SCAN single point (20 atoms, 98 k-points): 10 s on 16 vCPUs (AMD EPYC).", "Our DFT code, r²SCAN single point with band energies, 3 runs (20 atoms, 25 k-points): from 8 s (bands at 19 k-points) to 10 s (bands at 41 k-points) on 16 vCPUs (AMD EPYC), summing to 27 s.", "Our DFT code, r²SCAN single point with band energies (20 atoms, 49 k-points, bands at 4 k-points): 20 s on 4 vCPUs (AMD EPYC).", "Our DFT code, HSE06 single point with band energies (20 atoms, 25 k-points, bands at 3 k-points): 3.7 min on 16 vCPUs (AMD EPYC).", "Our DFT code, r²SCAN DFPT Γ-point phonons, permittivity and Born charges with their ground state (20 atoms, 32 k-points, further k-points of its own for the field's response): 3.4 min on 16 vCPUs (AMD EPYC).", "pydefect, finite-size charge corrections, 45 runs: 2 to 4 s each on 4 vCPUs, summing to 2.0 min.", "Its runs, timed or not, include those on the perfect crystal, and any on an element, but not those behind its hull of competing phases."]}}